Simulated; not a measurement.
{"formula": "NbSe2Cl2", "space_group": "P-1", "property": "electronic permittivity and Born charges", "method": {"name": "HSE06 perturbation theory, with the ions held, on the structure from r²SCAN+rVV10", "program": "dft", "known_error": "In our tests of HSE06 on 19 crystals without moments, the electronic permittivity was typically 2% from the measured one, and at worst 35% too low."}, "notes": ["The indices and the reflectance, at normal incidence, hold well below the gap and above the vibrations, and the polarisability is by Clausius and Mossotti's relation. A single permittivity is a mean over directions, and the single index and the reflectance follow from the mean electronic permittivity. The principal indices are listed lowest first, and the birefringence is their spread.", "Tensors have x along a and y in the plane of a and b, and a Born tensor is that of the atom at its site's listed position, with a row for each direction of the field. An element's sites are numbered in the structure's order.", "The structure's stability wasn't tested in HSE06.", "The remaining notes are on the crystal's structure and ground state.", "The gap in r²SCAN+rVV10 is typically 20 to 30% too narrow, by our tests."], "caution": "Some of these results are doubtful; see the notes after them.", "values": {"electronic_permittivity": 5.38, "refractive_index": 2.32, "principal_refractive_indices": [2.092, 2.388, 2.463], "birefringence": 0.372, "reflectance_below_the_gap": 0.158, "electronic_polarisability_Å3_per_formula_unit": 16.8, "electronic_permittivity_tensor": [[5.72, 0.07, -0.02], [0.07, 6.06, 0.02], [-0.02, 0.02, 4.38]], "born_charges_e": [{"site": "Nb", "mean": 2.27, "tensor": [[2.92, 0.03, 0.12], [0.05, 2.73, 0], [-0.09, 0.06, 1.14]]}, {"site": "Se1", "mean": 0.06, "tensor": [[0.15, 0.03, -0.23], [0.03, 0.09, -0.08], [0.28, -0.09, -0.06]]}, {"site": "Se2", "mean": 0.01, "tensor": [[-0.27, -0.02, -0.18], [-0.05, 0.17, 0], [-0.56, -0.01, 0.12]]}, {"site": "Cl1", "mean": -1.15, "tensor": [[-1.38, -0.89, 0.09], [-0.96, -1.52, -0.18], [0.11, 0.02, -0.56]]}, {"site": "Cl2", "mean": -1.18, "tensor": [[-1.42, 0.86, 0.2], [0.93, -1.48, 0.26], [0.26, 0.02, -0.63]]}]}, "structure": {"cell": {"a": 6.346, "b": 6.54, "c": 7.294, "alpha": 66.94, "beta": 68.6, "gamma": 60.99}, "sites": [["Nb", "2i", 0.128, 0.2427, -0.0001], ["Se", "2i", 0.0837, 0.6048, 0.6672], ["Se", "2i", 0.2684, 0.4539, 0.1455], ["Cl", "2i", 0.1594, 0.9871, 0.7836], ["Cl", "2i", 0.4229, 0.8534, 0.2175]], "relaxed_in": "r²SCAN+rVV10", "starting_structure": "a measured one from the Crystallography Open Database"}, "ground_state": {"method": "r²SCAN+rVV10", "program": "dft", "energy_above_hull_meV_per_atom": 0, "magnetic_order": "none"}, "notes_on_the_results": {"notes": ["Light that passes straight through the layers has indices of 2.388 and 2.463, which differ by 0.075.", "Where the gap without exact exchange is narrow or closed, as it is here, HSE06's electronic permittivity can be far off."]}, "run_times": {"this_property": ["HSE06 single point (10 atoms, 48 k-points): 21 s on 16 vCPUs (AMD EPYC).", "HSE06 DFPT permittivity and Born charges with their ground state (10 atoms, 48 k-points, further k-points of its own for the field's response): 98 s on 32 vCPUs (AMD EPYC).", "Together these used 58 vCPU-minutes."]}}